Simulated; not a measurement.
{"formula": "ThNF", "space_group": "R-3m", "property": "self-trapping of a carrier as a small polaron", "of": {"carrier": "electron"}, "method": {"name": "r²SCAN supercell at one k-point, searched from several distortions in PBEsol, with the carrier's self-interaction avoided by taking its energy from an orbital of the distorted, neutral cell and its forces from a run with a twentieth of it, and corrected for the cell's size", "program": "VASP 6.6.1, with our DFT code for the permittivities, and pydefect 0.10.1 for the correction", "known_error": "In 34 cases in oxides and halides, of which only three were free holes, it agreed with measurement on whether a carrier traps itself."}, "notes": ["The remaining notes are on the crystal's structure and ground state.", "The gap in r²SCAN is typically 20 to 30% too narrow, by our tests."], "caution": "Some of these results are doubtful; see the notes after them.", "structure": {"cell": {"a": 4.008, "c": 20.323}, "sites": [["Th", "6c", 0, 0, 0.2387], ["N", "6c", 0, 0, 0.1223], ["F", "6c", 0, 0, 0.3681]], "relaxed_in": "r²SCAN", "starting_structure": "a calculated one from the Materials Project"}, "values": {"trapping_energy_eV": null}, "ground_state": {"method": "r²SCAN", "program": "our DFT code", "energy_above_hull_meV_per_atom": 0, "magnetic_order": "none"}, "notes_on_the_results": {"notes": ["The supercell has 66 atoms, and its images lie 10.6 Å apart. In that cell, at one mean-value k-point, away from Γ, VASP relaxed two starting distortions with PBEsol, and then with r²SCAN the lowest that stayed localised. In r²SCAN, at that k-point, the undistorted cell's lowest empty orbital is 82% on Th and 13% on N, counting only what lies within spheres about the atoms, which would miss much of it if it is s-like. The electron's level is the energy of the lowest empty orbital of the distorted, neutral cell.", "The numbers below aren't settled, and the electron may not be trapped at all, since it is spread over many atoms, and bound only by the correction for the cell's size.", "The electron traps itself, and gains 0.27 eV over a free one at the conduction-band bottom. Its level lies 1.41 eV below that edge, and the distortion costs 1.14 eV of that. But little of this electron lies on any one atom. Beside defects, such electrons came out up to 1 eV deeper than in HSE06, so it may really be free. In this small cell the electron is on the verge of spreading out, so these numbers are for the lowest-energy structure in which it stayed localised. The true polaron may be a little wider, with a slightly different energy, and its level's depth is less certain than usual.", "11% of its orbital is on one Th, with 51% in all on five more Th, up to 5.3 Å away. The first Th's 4 bonds to N, of 2.38 Å, change by between −0.01 and +0.05 Å, and its 4 bonds to F, of 2.62 Å, lengthen by between 0.00 and 0.06 Å.", "These energies already include pydefect's correction for the cell's small size, mostly for the ions' polarisation beyond it. It lowers the electron's energy by 0.33 eV and deepens its level by 0.60 eV, but those parts depend on the supercell, and only the totals belong to the crystal. The correction uses a high-frequency permittivity of 4.1 to 5.3 by axis, and a static permittivity of 16 to 20 by axis.", "Spin–orbit coupling is left out, which on Th could change the trapping energy by a tenth of an eV or more. Much of the conduction-band bottom lies on Th, whose 5f levels r²SCAN puts too low, so the result is less certain than usual.", "Hopping barrier: not settled, since at a hop's midpoint the carrier spreads too far for this cell to show whether it is still bound."]}, "run_times": {"this_property": ["Our DFT code, r²SCAN single point (6 atoms, 108 k-points): 3 s on 4 vCPUs (AMD EPYC).", "Our DFT code, r²SCAN DFPT Γ-point phonons, permittivity and Born charges with their ground state (6 atoms, 196 k-points, further k-points of its own for the field's response): 20 s on 16 vCPUs (Intel Xeon).", "pydefect, finite-size charge corrections, 6 runs: 2 to 3 s each on 4 vCPUs (AMD EPYC), summing to 14 s."]}}